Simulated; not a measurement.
{"formula": "LiTl2AsBr6", "space_group": "R-3", "property": "refractive index and optical absorption", "method": {"name": "r²SCAN+rVV10 by independent particles, moved to HSE06's gap, without excitons, local fields, phonons or spin–orbit coupling", "program": "dft", "known_error": "In our tests on 54 crystals with direct gaps over 1.2 eV, it missed the refractive index measured below the gap by 3% on average, while Abbe numbers were about a quarter too high, and absorption near the edge was often only half the measured."}, "notes": ["The onsets share the error of HSE06's gap. In our tests on 150 semiconductors to which it gave 1 to 4 eV, HSE06 missed the measured gap by 0.3 eV on average, and was up to about 1 eV too narrow in ionic ones.", "In our tests on five halides of Tl or Pb, HSE06's gap with the coupling was 0.4 to 1.0 eV narrower than the measured one.", "Coordinates of k are in the reciprocal axes of the conventional cell.", "The remaining notes are on the crystal's structure and ground state.", "Without spin–orbit coupling, the gap in r²SCAN+rVV10 of a halide of Tl or Pb is typically about 10% too narrow."], "caution": "Some of these results are doubtful; see the notes after them.", "values": {"refractive_index_at_long_wavelengths": 2.32, "electronic_permittivity": 5.4, "refractive_index_at_589_nm": 2.48, "refractive_index_at_589_nm_by_polarisation": {"across c": 2.48, "along c": 2.47}, "birefringence_at_long_wavelengths": 0.016, "birefringence_at_589_nm": 0.008, "abbe_number": 11, "onset_of_direct_absorption_at_1_per_μm_eV": 3.54, "onset_above_band_gap_eV": 0.32, "onset_of_direct_absorption_at_10_per_μm_eV": 3.57, "direct_absorption_at_589_nm_per_μm": 0, "efficiency_of_an_ideal_solar_cell_0.5_μm_thick_by_direct_absorption_percent": 1.0}, "structure": {"cell": {"a": 7.504, "c": 17.758}, "sites": [["Li", "3a", 0, 0, 0], ["Tl", "6c", 0, 0, 0.2498], ["As", "3b", 0, 0, 0.5], ["Br", "18f", 0.0061, 0.4433, 0.2509]], "relaxed_in": "r²SCAN+rVV10", "starting_structure": "a calculated one from the Alexandria database"}, "ground_state": {"method": "r²SCAN+rVV10", "program": "dft", "energy_above_hull_meV_per_atom": 31, "magnetic_order": "none"}, "notes_on_the_results": {"notes": ["Every transition is moved up by 0.50 eV, which makes the least direct gap 3.54 eV, as in HSE06. The band gap in HSE06 is 3.22 eV, and without phonons nothing is absorbed between the two.", "The transition across r²SCAN+rVV10's least direct gap, at a point near k = (0.37, 0.11, 0.33), is allowed: its Kane energy 2|p|²/m is 1.22 eV, as a mean over polarisations (1.7 across c and 0.26 along c).", "Up to 11 eV, the mean ε₂, smoothed by 0.1 eV, has 5 peaks, of which the lowest in energy and the most prominent are 7.1 at 3.8 eV, 7.2 at 4.3 eV, 8.1 at 6.4 eV and 4.9 at 10.0 eV.", "Spin–orbit coupling, which is left out, narrows the least direct gap by 0.09 eV, and may move the onsets by as much.", "The remaining notes are on the crystal's structure and ground state.", "The crystal's relaxation began in space group R3 with 10 atoms in the primitive cell, and ended within 0.03 Å of the higher symmetry of space group R-3."]}, "run_times": {"this_property": ["HSE06 single point with band energies (10 atoms, 3×3×3 k-mesh, bands at 5 k-points): 29 s on 16 vCPUs (Intel Xeon).", "r²SCAN+rVV10 single point with independent-particle optics (10 atoms, 4×4×4 k-mesh, 95 bands, k·p interpolation between the k-points): 62 s on 4 vCPUs (Intel Xeon).", "r²SCAN+rVV10 single point with independent-particle optics (10 atoms, 4×4×4 k-mesh, 1 k-point for the optics, 22 empty bands): 40 s on 4 vCPUs (Intel Xeon).", "Together these used 15 vCPU-minutes."]}}